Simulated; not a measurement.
{"formula": "BaAg2O3", "space_group": "Pmmn", "property": "band gap", "method": {"name": "HSE06, without phonons or spin–orbit coupling", "program": "dft", "known_error": "In our tests HSE06 closed several narrow gaps, of up to 0.3 eV, and an optical one of 0.75 eV. A zero can also be false where the real crystal has a lower symmetry."}, "notes": ["The calculation keeps the crystal's symmetry, so it could miss a gap that needs orbitals or charges to order, or atoms to pair."], "caution": "The crystal's structure or ground state is in some doubt; see the notes after the results.", "structure": {"origin_choice": 2, "cell": {"a": 4.383, "b": 12.164, "c": 3.841}, "sites": [["Ag", "4e", 0.25, 0.5846, 0.0676], ["Ba", "2a", 0.25, 0.25, 0.4161], ["O", "2b", 0.25, 0.75, 0.2016], ["O", "4e", 0.25, 0.0831, 0.9424]], "relaxed_in": "r²SCAN", "starting_structure": "a calculated one from the Alexandria database"}, "values": {"band_gap_eV": 0.0}, "ground_state": {"method": "r²SCAN", "program": "dft", "energy_above_hull_meV_per_atom": 74, "band_gap_eV": 0.0, "magnetic_order": "none"}, "notes_on_the_results": {"notes": ["The remaining notes are on the crystal's structure and ground state.", "The crystal's relaxation moved far from the starting structure.", "By the formula's charges, there are holes on its Ag or its anions, which r²SCAN may spread too far. So the real crystal may have moments or a gap, as most other salts with such holes do in our calculations."]}, "run_times": {"this_property": ["HSE06 single point with band energies (12 atoms, 72 k-points, bands at 9 k-points): 2.3 min on 16 vCPUs (AMD EPYC).", "HSE06 single point (12 atoms, 72 k-points): 65 s on 16 vCPUs (AMD EPYC).", "Together these used 54 vCPU-minutes."]}}